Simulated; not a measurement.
{"material": "amorphous Bi₆₂Si₂₅Ti₁₃ oxide", "family": "optical oxide films and glasses", "design": {"base": "Bi", "second": "Si", "second_percent": 25, "third": "Ti", "third_percent": 13, "fourth": null, "fourth_percent": 0}, "nominal_atomic_percent": {"Bi": 23.05, "O": 62.83, "Si": 9.29, "Ti": 4.83}, "method": "One cell of this glass, which learned potentials quenched from the melt and DFT then relaxed. One cell's values scatter about the glass's. Springs kept the hot anions from pairing. So fast a quench leaves more disorder than a real glass has, and the composition may really crystallise or unmix. VASP then calculated the cells in r²SCAN+rVV10 at one k-point, without spin. A cell counts as relaxed if no force is over 0.15 eV/Å. A learned potential proposes how the ions follow a strain or a field, and directions in which it slides are pinned. That can leave one cell's modulus a fifth too high. The moduli are Voigt's averages, an upper bound. Neighbours are counted within 1.32 times the cation's usual distance to its three nearest anions, and their means are over the cations. The mean bond length averages each kind of bond's median. The formation energy is from the elements' crystals and molecules, whose runs had their own cutoff and k-meshes, with no correction. The electrons' responses are plain r²SCAN's. ε∞ and the Born charges are from our DFT code, by perturbation theory on a 3×3×3 mesh, and the ions' part of κ from its r²SCAN+rVV10 forces at one k-point. For the charges and the ions' part, our DFT code first relaxed each cell's atoms and volume again, in r²SCAN+rVV10. ε∞, the other values and any relaxed structure shown are of the cells as VASP had relaxed them. The spectrum is VASP's, of independent electrons on a 2×2×2 mesh, with the empty bands raised by HSE06's shift. Tauc's line is fitted where α is 30,000 to 200,000 per cm, and no gap is given where it ends well below the cells' lowest transitions. The index is at 633 nm, from our DFT code's ε∞, with that spectrum's dispersion.", "check_against_measurements": {"summary": "Against measurements on dense films and bulk glasses of oxides and oxynitrides, this method's mean error, and its root-mean-square error in a change, were: density 1% low and 5% (45 cases); Young's modulus 18% low and 21% (29 cases); index 1% high and 3% (34 cases); dielectric constant κ 3% low and 37% (76 cases); Tauc gap 13% low and 23% (31 cases, and 1 with no value). Over amorphous materials of all sorts, they were 1% high and 2% for 50 bond lengths, and 1% high and 13% for 53 coordination numbers. No formation energy or thermal conductivity was compared. Those cases had ε∞, the Born charges and the forces from VASP, so the index and κ with our DFT code's haven't been compared with measurements.", "properties": {"density": {"bar": "met", "least_change_taken_as_resolved": "12%"}, "Young's modulus": {"bar": "missed, with an error in a change of 21% (23% among films), against a bar of 11% and 64% for predicting no change", "least_change_taken_as_resolved": "26%"}, "refractive index": {"bar": "missed, with an error in a change of 4.1% among films, against a bar of 3.5% and 19% for predicting no change", "least_change_taken_as_resolved": "7%"}, "dielectric constant κ": {"bar": "missed, with an error in a change of 37% (45% among films), against a bar of 15% and 90% for predicting no change", "least_change_taken_as_resolved": "57%"}, "Tauc gap": {"bar": "missed, with an error in a change of 23%, against a bar of 9% and 39% for predicting no change", "least_change_taken_as_resolved": "26%"}, "mean bond length": {"bar": "missed, with an error in a change of 2.7% among films, against a bar of 2% and 22% for predicting no change", "least_change_taken_as_resolved": "4%"}, "mean coordination number": {"bar": "missed, with an error in a change of 13% (15% among films), against a bar of 10% and 69% for predicting no change", "least_change_taken_as_resolved": "17%"}}}, "atoms_in_the_cell": {"Bi": 24, "O": 64, "Si": 9, "Ti": 5}, "density_g_per_cm3": 6.924, "youngs_modulus_gpa": 62.158, "mean_coordination": 5.211, "mean_bond_length_angstrom": 2.148, "formation_energy_ev_per_atom": -2.072, "static_dielectric_constant": 22.758, "refractive_index": 2.206, "tauc_gap_ev": 3.735, "bulk_modulus_gpa": 56.689, "shear_modulus_gpa": 23.594, "electronic_dielectric_constant": 4.597, "hse06_gap_between_levels_at_gamma_ev": 3.74, "failures": [], "structure_from_the_learned_potential": {"cubic_cell_side_angstrom": 11.716, "positions_angstrom": {"Bi": [[4.185, 1.391, 8.689], [4.284, 1.335, 0.905], [0.713, 5.675, 10.314], [10.645, 2.8, 8.898], [7.655, 1.064, 2.536], [0.072, 4.961, 6.081], [5.003, 1.387, 4.986], [7.57, 3.797, 0.187], [10.162, 7.036, 1.33], [11.063, 10.507, 3.812], [6.006, 7.75, 4.55], [4.356, 4.782, 10.207], [5.782, 7.402, 8.105], [3.179, 10.107, 9.768], [11.404, 11.222, 7.8], [8.21, 4.085, 4.269], [2.729, 9.94, 5.757], [11.596, 2.474, 0.576], [11.189, 2.311, 3.972], [6.639, 7.993, 11.566], [9.159, 6.696, 9.208], [8.978, 11.546, 11.291], [4.218, 9.939, 2.453], [3.175, 4.095, 3.926]], "O": [[5.564, 4.713, 0.51], [8.233, 11.288, 7.298], [11.639, 4.517, 8.086], [9.96, 5.636, 3.717], [5.279, 6.132, 6.342], [0.355, 3.437, 10.49], [2.291, 5.682, 0.108], [2.558, 5.769, 8.957], [11.646, 5.383, 1.009], [6.898, 2.093, 4.168], [7.108, 4.036, 6.625], [6.572, 8.955, 6.234], [6.018, 0.986, 7.755], [6.605, 2.055, 0.875], [1.217, 0.961, 0.004], [1.466, 7.929, 9.75], [8.299, 2.138, 8.212], [1.23, 7.223, 7.16], [5.093, 4.199, 8.111], [9.233, 8.234, 3.236], [6.808, 9.374, 3.295], [4.659, 5.381, 3.03], [6.478, 3.523, 10.057], [7.752, 6.685, 4.879], [8.001, 8.522, 8.551], [10.28, 3.488, 5.493], [4.889, 3.65, 5.4], [7.346, 5.853, 8.478], [1.908, 3.897, 2.049], [9.538, 8.907, 5.962], [9.913, 1.761, 11.098], [8.136, 6.625, 11.15], [10.264, 6.497, 6.475], [1.282, 2.7, 5.316], [3.919, 2.214, 3.335], [5.166, 6.682, 10.139], [0.944, 1.216, 7.515], [4.164, 0.2, 10.708], [3.515, 8.235, 8.1], [0.397, 9.86, 6.273], [11.705, 7.581, 4.654], [0.029, 8.249, 2.118], [9.133, 4.27, 9.361], [5.995, 7.109, 1.637], [10.643, 0.55, 4.884], [1.942, 0.122, 5.243], [8.217, 9.109, 0.996], [2.742, 11.334, 1.619], [7.581, 0.103, 9.782], [5.397, 11.644, 1.974], [7.248, 4.86, 2.35], [10.85, 7.822, 11.111], [9.105, 10.749, 2.896], [1.029, 9.999, 0.04], [3.667, 11.159, 8.036], [10.943, 8.664, 8.406], [0.07, 11.607, 2.065], [9.164, 2.649, 2.798], [3.369, 1.841, 6.643], [1.164, 10.459, 9.116], [2.088, 8.916, 3.757], [4.313, 10.548, 4.406], [1.71, 6.405, 2.793], [10.435, 10.582, 10.19]], "Si": [[1.858, 1.45, 6.188], [7.537, 0.7, 8.267], [5.544, 4.526, 6.584], [1.499, 5.366, 1.517], [5.804, 5.503, 1.926], [0.974, 7.786, 3.357], [1.233, 11.339, 0.946], [8.263, 9.381, 2.605], [2.248, 7.302, 8.438]], "Ti": [[9.561, 7.05, 4.693], [7.447, 3.899, 8.523], [0.022, 9.228, 10.339], [8.148, 9.468, 6.995], [11.345, 8.179, 6.75]]}}, "structure_relaxed_by_dft": {"cubic_cell_side_angstrom": 11.613, "positions_angstrom": {"Bi": [[4.602, 1.299, 8.939], [4.073, 1.418, 1.117], [0.662, 5.578, 10.138], [10.54, 2.764, 8.783], [7.506, 0.897, 2.506], [0.14, 4.895, 6.011], [4.862, 1.218, 4.855], [7.659, 3.579, 0.011], [9.975, 7.069, 1.126], [10.977, 10.225, 3.742], [5.88, 7.459, 4.34], [4.282, 4.721, 10.143], [5.747, 7.3, 7.913], [3.058, 10.001, 9.927], [11.138, 11.178, 7.429], [8.178, 3.892, 4.271], [2.892, 10.119, 6.349], [11.357, 2.537, 0.698], [11.181, 2.122, 4.152], [6.534, 7.844, 11.47], [9.151, 6.687, 8.978], [8.665, 11.472, 10.95], [3.983, 9.826, 2.631], [3.073, 4.105, 3.943]], "O": [[5.555, 4.49, 0.52], [8.208, 11.206, 6.925], [11.611, 4.493, 8.061], [10.005, 5.421, 3.812], [5.067, 6.042, 6.114], [0.241, 3.423, 10.459], [2.291, 5.513, 0.053], [2.575, 5.729, 8.867], [11.483, 5.354, 0.874], [6.713, 2.092, 4.034], [6.879, 3.948, 6.367], [6.482, 8.712, 6.077], [5.975, 1.052, 7.204], [6.664, 1.84, 0.711], [1.206, 1.131, 0.123], [1.443, 7.911, 9.63], [8.268, 2.196, 7.816], [1.252, 7.152, 7.062], [5.175, 4.393, 8.084], [9.139, 8.044, 3.159], [6.684, 9.216, 3.184], [4.921, 5.117, 3.172], [6.508, 3.382, 9.827], [7.675, 6.452, 4.755], [7.931, 8.528, 8.357], [10.287, 3.31, 5.677], [4.434, 3.436, 5.59], [7.402, 5.855, 8.086], [1.677, 3.773, 2.018], [9.502, 8.859, 5.766], [9.554, 1.808, 11.095], [8.086, 6.574, 10.922], [10.183, 6.498, 6.435], [1.603, 3.019, 5.664], [3.659, 2.202, 3.298], [5.167, 6.608, 10.09], [0.567, 1.443, 7.471], [3.979, 0.12, 10.884], [3.522, 8.177, 7.99], [0.538, 9.797, 6.073], [0.029, 7.524, 4.515], [0.008, 8.205, 1.968], [9.011, 4.301, 9.193], [6.108, 6.848, 1.678], [10.739, 0.316, 5.084], [2.577, 0.617, 5.922], [8.234, 8.99, 0.963], [2.614, 11.329, 1.761], [7.336, 0.233, 9.333], [5.203, 0.116, 2.374], [7.403, 4.573, 2.262], [10.661, 7.98, 10.878], [8.971, 10.589, 3.004], [1.09, 10.085, 11.491], [3.962, 10.982, 8.196], [10.876, 8.677, 8.206], [11.548, 11.482, 2.004], [9.285, 2.312, 3.03], [2.995, 2.334, 7.957], [1.225, 10.433, 8.793], [2.094, 8.851, 3.511], [4.218, 10.399, 4.605], [1.697, 6.313, 2.658], [10.341, 10.723, 9.913]], "Si": [[1.985, 1.882, 6.789], [7.471, 0.778, 7.784], [5.329, 4.453, 6.469], [1.418, 5.256, 1.424], [5.937, 5.221, 1.925], [0.989, 7.718, 3.178], [1.163, 11.329, 0.94], [8.17, 9.229, 2.581], [2.254, 7.257, 8.357]], "Ti": [[9.475, 6.876, 4.627], [7.369, 3.922, 8.279], [11.575, 9.301, 10.018], [8.051, 9.361, 6.746], [11.336, 8.12, 6.554]]}}, "run_times": ["r²SCAN response to a field in our DFT code, 8 runs (97 to 102 atoms): 30 to 38 s each on one H100.", "r²SCAN+rVV10 relaxation in our DFT code, 4 runs (97 to 102 atoms): 67 to 291 s each on 8 vCPUs (AMD EPYC, Intel Xeon).", "r²SCAN+rVV10 force constants in our DFT code, along moves proposed by the learned potential PET-MAD-S 1.6, 4 runs (97 to 102 atoms): 168 to 414 s each on 8 vCPUs (AMD EPYC, Intel Xeon)."]}